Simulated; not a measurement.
{"series": "Metals through graphene with a single C vacancy, at 6% biaxial tension", "what_changes": "the metal", "about": "These values are gathered from the members' own records, and the series may have further members that aren't given here. A pair of members is compared in the methods that have both. The methods disagree on it if two put it in opposite orders, each by more than any stated margin, and it's otherwise too close to tell if one is within that margin. Signs are counted likewise. A percentage is null where the mean size is within the margin. Agreement between methods doesn't show that they're right.", "quantities": [{"quantity": "the barrier for one neutral atom to pass through, from where it lands on the upper face (0 where it falls into the opening; a low one can hide a deep trap, as it leaves out the energy to get away), in eV", "methods_and_checks": ["Plane-wave PAW DFT in our DFT code, on a neutral, free-standing sheet. r²SCAN+rVV10 (in TaS₂ and NbS₂, rev-vdW-DF2) relaxed the minima and paths, which the learned potential PET-MAD-S 1.6 proposed, and the other functionals are single points at its structures. The barriers are unchecked, as we found no measured one for a metal's passage through a known opening. Against related measurements, mostly on supported sheets or bulk crystals, r²SCAN+rVV10 missed two of our marks. Taking a top under the free atom's energy plus 0.3 eV as passable, it gave 4 of 5 reported outcomes (3 of them inferred with DFT's help), but not the only one that was blocked, Au at bilayer silica. For K on graphene it gave a binding 46% (0.46 eV) stronger, and a height just over 7% lower, than those on graphite, against marks of 25% and 7%. It met our marks on 6 bond lengths in graphene's holes (1.2% off on average; 4 are EXAFS fits of N-doped carbon powders) and on adatoms' sites and magnetism (5 of 6 right, but not Co's site). The search can miss a lower path or minimum. A second one, with other random starts and twice the effort, moved 5 of 58 random cases' barriers by over 0.1 eV: one down by 0.4 eV (53%), and four up by 8 to 14%. Another learned potential led DFT to a barrier over 0.1 eV lower in 2 of 27 (by 4 to 5%), and to such a deeper minimum in 1 of 28 (by 7% of its binding). Cells about twice as large moved 10 barriers by 0.05 eV on average (1.5% of their mean, but 45% of the smallest), and their binding energies by up to 7%, though the cases that depend most on the k-mesh weren't among them. In 4 cases VASP, on the same structures, differed by up to 0.02 eV in the barrier (at most 8%) and up to 0.13 eV in the binding energy (29% of that one)."], "members": [{"member": "Li", "note": "In r²SCAN+rVV10 the opening holds the atom 1.4 eV more tightly than the perfect sheet does, so getting away costs more than passing.", "r²SCAN+rVV10": 1.15, "HSE06+rVV10": 1.06, "rev-vdW-DF2": 1.17, "RPBE": 1.23}, {"member": "Na", "note": "In r²SCAN+rVV10 the cell's moment is 3 μB at the upper landing and 1 at the top, so the barrier assumes that the spin changes freely on the way. At the top an electronic state lies 0.18 eV under the one that the band followed. Its energy is given, though the structure isn't that state's own saddle.", "r²SCAN+rVV10": 3.06, "HSE06+rVV10": 3.03, "rev-vdW-DF2": 3.22, "RPBE": 3.4}, {"member": "Al", "note": "From above the atom relaxes as far as it does from below, so no barrier was found on the way in. What holds it back is the depth of its minimum. In r²SCAN+rVV10 the opening holds the atom 6.4 eV more tightly than the perfect sheet does, so getting away costs more than passing.", "r²SCAN+rVV10": 0.0}, {"member": "Ti", "note": "In r²SCAN+rVV10 the opening holds the atom 6.6 eV more tightly than the perfect sheet does, so getting away costs more than passing.", "r²SCAN+rVV10": 1.87, "HSE06+rVV10": 1.72, "rev-vdW-DF2": 2.01, "RPBE": 2.05}, {"member": "Cr", "note": "In r²SCAN+rVV10 the opening holds the atom 6.2 eV more tightly than the perfect sheet does, so getting away costs more than passing.", "r²SCAN+rVV10": 1.08, "HSE06+rVV10": 1.02, "rev-vdW-DF2": 1.09, "RPBE": 1.22}, {"member": "Mn", "note": "In r²SCAN+rVV10 the opening holds the atom 5.9 eV more tightly than the perfect sheet does, so getting away costs more than passing.", "r²SCAN+rVV10": 0.87, "HSE06+rVV10": 0.81, "rev-vdW-DF2": 0.86, "RPBE": 0.94}, {"member": "Co", "note": "In r²SCAN+rVV10 the opening holds the atom 6.4 eV more tightly than the perfect sheet does, so getting away costs more than passing.", "r²SCAN+rVV10": 1.21, "HSE06+rVV10": 1.23, "rev-vdW-DF2": 1.04, "RPBE": 1.17}, {"member": "Ni", "note": "In r²SCAN+rVV10 the cell's moment is 0 μB at the upper landing and 2 at the top, so the barrier assumes that the spin changes freely on the way. In r²SCAN+rVV10 the opening holds the atom 5.3 eV more tightly than the perfect sheet does, so getting away costs more than passing. The program couldn't confirm that the top is a first-order saddle.", "r²SCAN+rVV10": 0.51, "HSE06+rVV10": 0.37, "rev-vdW-DF2": 0.68, "RPBE": 0.76}, {"member": "Cu", "note": "In r²SCAN+rVV10 the opening holds the atom 4.6 eV more tightly than the perfect sheet does, so getting away costs more than passing.", "r²SCAN+rVV10": 0.22, "HSE06+rVV10": 0.22, "rev-vdW-DF2": 0.23, "RPBE": 0.3}, {"member": "Mo", "note": "In r²SCAN+rVV10 the opening holds the atom 7.5 eV more tightly than the perfect sheet does, so getting away costs more than passing.", "r²SCAN+rVV10": 1.65, "HSE06+rVV10": 1.59, "rev-vdW-DF2": 1.82}, {"member": "Ru", "note": "In r²SCAN+rVV10 the cell's moment is 0 μB at the upper landing and 2 at the top, so the barrier assumes that the spin changes freely on the way. In r²SCAN+rVV10 the opening holds the atom 7.2 eV more tightly than the perfect sheet does, so getting away costs more than passing.", "r²SCAN+rVV10": 1.4, "HSE06+rVV10": 1.42, "rev-vdW-DF2": 1.64, "RPBE": 1.74}, {"member": "Rh", "note": "In r²SCAN+rVV10 the opening holds the atom 7.1 eV more tightly than the perfect sheet does, so getting away costs more than passing.", "r²SCAN+rVV10": 1.42, "HSE06+rVV10": 1.52, "rev-vdW-DF2": 1.39, "RPBE": 1.58}, {"member": "Pd", "note": "In r²SCAN+rVV10 the opening holds the atom 4.7 eV more tightly than the perfect sheet does, so getting away costs more than passing.", "r²SCAN+rVV10": 1.17, "HSE06+rVV10": 1.26, "rev-vdW-DF2": 1.23, "RPBE": 1.37}, {"member": "Ag", "note": "In r²SCAN+rVV10 the opening holds the atom 2.8 eV more tightly than the perfect sheet does, so getting away costs more than passing.", "r²SCAN+rVV10": 1.2, "HSE06+rVV10": 1.15, "rev-vdW-DF2": 1.2, "RPBE": 1.48}, {"member": "In", "note": "In r²SCAN+rVV10 the opening holds the atom 2.3 eV more tightly than the perfect sheet does, so getting away costs more than passing.", "r²SCAN+rVV10": 0.38, "HSE06+rVV10": 0.23, "rev-vdW-DF2": 0.54, "RPBE": 0.68}, {"member": "W", "note": "In r²SCAN+rVV10 the opening holds the atom 8.4 eV more tightly than the perfect sheet does, so getting away costs more than passing.", "r²SCAN+rVV10": 1.49, "HSE06+rVV10": 1.44, "rev-vdW-DF2": 1.71, "RPBE": 1.86}, {"member": "Ir", "note": "In r²SCAN+rVV10 the opening holds the atom 8.7 eV more tightly than the perfect sheet does, so getting away costs more than passing.", "r²SCAN+rVV10": 1.08, "HSE06+rVV10": 1.2, "rev-vdW-DF2": 1.05, "RPBE": 1.23}, {"member": "Pt", "note": "In r²SCAN+rVV10 the opening holds the atom 6.4 eV more tightly than the perfect sheet does, so getting away costs more than passing.", "r²SCAN+rVV10": 0.94, "HSE06+rVV10": 1.02, "rev-vdW-DF2": 1.02, "RPBE": 1.13}, {"member": "Au", "note": "In r²SCAN+rVV10 the opening holds the atom 3.4 eV more tightly than the perfect sheet does, so getting away costs more than passing.", "r²SCAN+rVV10": 0.57, "HSE06+rVV10": 0.41, "rev-vdW-DF2": 0.7, "RPBE": 0.85}]}, {"quantity": "the atom's binding energy in the deepest minimum that was found at the opening with the sheet's atoms in their places, from the free atom (positive where it binds), in eV", "methods_and_checks": ["Plane-wave PAW DFT in our DFT code, on a neutral, free-standing sheet. r²SCAN+rVV10 (in TaS₂ and NbS₂, rev-vdW-DF2) relaxed the minima and paths, which the learned potential PET-MAD-S 1.6 proposed, and the other functionals are single points at its structures. The barriers are unchecked, as we found no measured one for a metal's passage through a known opening. Against related measurements, mostly on supported sheets or bulk crystals, r²SCAN+rVV10 missed two of our marks. Taking a top under the free atom's energy plus 0.3 eV as passable, it gave 4 of 5 reported outcomes (3 of them inferred with DFT's help), but not the only one that was blocked, Au at bilayer silica. For K on graphene it gave a binding 46% (0.46 eV) stronger, and a height just over 7% lower, than those on graphite, against marks of 25% and 7%. It met our marks on 6 bond lengths in graphene's holes (1.2% off on average; 4 are EXAFS fits of N-doped carbon powders) and on adatoms' sites and magnetism (5 of 6 right, but not Co's site). The search can miss a lower path or minimum. A second one, with other random starts and twice the effort, moved 5 of 58 random cases' barriers by over 0.1 eV: one down by 0.4 eV (53%), and four up by 8 to 14%. Another learned potential led DFT to a barrier over 0.1 eV lower in 2 of 27 (by 4 to 5%), and to such a deeper minimum in 1 of 28 (by 7% of its binding). Cells about twice as large moved 10 barriers by 0.05 eV on average (1.5% of their mean, but 45% of the smallest), and their binding energies by up to 7%, though the cases that depend most on the k-mesh weren't among them. In 4 cases VASP, on the same structures, differed by up to 0.02 eV in the barrier (at most 8%) and up to 0.13 eV in the binding energy (29% of that one)."], "members": [{"member": "Li", "r²SCAN+rVV10": 3.34, "HSE06+rVV10": 3.42, "rev-vdW-DF2": 3.44, "RPBE": 3.13}, {"member": "Na", "note": "At the top an electronic state lies 0.18 eV under the one that the band followed. Its energy is given, though the structure isn't that state's own saddle.", "r²SCAN+rVV10": 2.59, "HSE06+rVV10": 2.62, "rev-vdW-DF2": 2.54, "RPBE": 2.23}, {"member": "Al", "r²SCAN+rVV10": 7.95, "HSE06+rVV10": 8.4, "rev-vdW-DF2": 7.78, "RPBE": 7.04}, {"member": "Ti", "r²SCAN+rVV10": 8.83, "HSE06+rVV10": 8.89, "rev-vdW-DF2": 9.56, "RPBE": 8.75}, {"member": "Cr", "r²SCAN+rVV10": 7.05, "HSE06+rVV10": 6.84, "rev-vdW-DF2": 7.58, "RPBE": 6.84}, {"member": "Mn", "r²SCAN+rVV10": 6.77, "HSE06+rVV10": 6.03, "rev-vdW-DF2": 7.4, "RPBE": 6.68}, {"member": "Co", "r²SCAN+rVV10": 7.81, "HSE06+rVV10": 6.86, "rev-vdW-DF2": 8.57, "RPBE": 7.66}, {"member": "Ni", "note": "The program couldn't confirm that the top is a first-order saddle.", "r²SCAN+rVV10": 7.18, "HSE06+rVV10": 6.36, "rev-vdW-DF2": 7.65, "RPBE": 6.82}, {"member": "Cu", "r²SCAN+rVV10": 5.49, "HSE06+rVV10": 5.05, "rev-vdW-DF2": 5.15, "RPBE": 4.44}, {"member": "Mo", "r²SCAN+rVV10": 8.16, "HSE06+rVV10": 8.42, "rev-vdW-DF2": 8.97, "RPBE": 7.92}, {"member": "Ru", "r²SCAN+rVV10": 9.44, "HSE06+rVV10": 9.3, "rev-vdW-DF2": 10.23, "RPBE": 9.14}, {"member": "Rh", "r²SCAN+rVV10": 9.1, "HSE06+rVV10": 8.97, "rev-vdW-DF2": 9.66, "RPBE": 8.59}, {"member": "Pd", "r²SCAN+rVV10": 6.6, "HSE06+rVV10": 6.15, "rev-vdW-DF2": 6.65, "RPBE": 5.66}, {"member": "Ag", "r²SCAN+rVV10": 3.14, "HSE06+rVV10": 3.1, "rev-vdW-DF2": 3.01, "RPBE": 2.19}, {"member": "In", "r²SCAN+rVV10": 3.72, "HSE06+rVV10": 4.27, "rev-vdW-DF2": 3.72, "RPBE": 2.8}, {"member": "W", "r²SCAN+rVV10": 9.66, "HSE06+rVV10": 9.9, "rev-vdW-DF2": 10.3, "RPBE": 9.17}, {"member": "Ir", "r²SCAN+rVV10": 10.51, "HSE06+rVV10": 10.59, "rev-vdW-DF2": 10.9, "RPBE": 9.78}, {"member": "Pt", "r²SCAN+rVV10": 8.71, "HSE06+rVV10": 8.59, "rev-vdW-DF2": 8.88, "RPBE": 7.81}, {"member": "Au", "r²SCAN+rVV10": 4.01, "HSE06+rVV10": 3.9, "rev-vdW-DF2": 4.05, "RPBE": 3.05}], "agreement": {"margin": 0.1, "all methods": {"on_each_member's_sign": {"agree": 19, "disagree": 0}, "on_each_pair's_order": {"agree": 159, "disagree": 7, "too_close_to_tell": 5}}, "HSE06+rVV10 against r²SCAN+rVV10": {"on_each_member's_sign": {"agree": 19, "disagree": 0}, "on_each_pair's_order": {"agree": 165, "disagree": 3, "too_close_to_tell": 3}, "mean_difference": -0.126, "mean_absolute_difference_as_percent_of_the_mean_size": 4.5, "mean_absolute_difference_in_changes_between_members_as_percent_of_their_mean_size": 16.3}, "rev-vdW-DF2 against r²SCAN+rVV10": {"on_each_member's_sign": {"agree": 19, "disagree": 0}, "on_each_pair's_order": {"agree": 166, "disagree": 1, "too_close_to_tell": 4}, "mean_difference": 0.315, "mean_absolute_difference_as_percent_of_the_mean_size": 5.7, "mean_absolute_difference_in_changes_between_members_as_percent_of_their_mean_size": 15.3}, "RPBE against r²SCAN+rVV10": {"on_each_member's_sign": {"agree": 19, "disagree": 0}, "on_each_pair's_order": {"agree": 163, "disagree": 4, "too_close_to_tell": 4}, "mean_difference": -0.545, "mean_absolute_difference_as_percent_of_the_mean_size": 8.0, "mean_absolute_difference_in_changes_between_members_as_percent_of_their_mean_size": 14.2}}}]}